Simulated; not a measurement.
{"material": "amorphous Ge₄₂Se₅₈", "family": "infrared chalcogenide glasses", "design": {"base": "Ge", "second": "Se", "second_percent": 58, "third": null, "third_percent": 0, "fourth": null, "fourth_percent": 0}, "nominal_atomic_percent": {"Ge": 42.0, "Se": 58.0}, "method": "A learned potential (a NEP) cooled 6 melts of about 100 atoms (starting temperature 1200 K) at 0.7 K/ps, under 0.3 GPa, and another, PET-MAD, annealed them. r²SCAN+rVV10 then relaxed each glass's atoms and volume at 0 K. The melts were cooled under a load, which was chosen to bring six trial glasses near their measured densities. So fast a quench leaves more disorder than a real glass has, and the composition may really crystallise or unmix. VASP then calculated the cells in r²SCAN+rVV10 at one k-point, without spin. A cell counts as relaxed if no force is over 0.15 eV/Å. A learned potential proposes how the ions follow a strain or a field, and directions in which it slides are pinned. That can leave one cell's modulus a fifth too high. The moduli are Voigt's averages, an upper bound. Neighbours are counted within 0.4 Å of the sum of their covalent radii but not across four-membered rings, and their means are over the atoms. The mean bond length averages each kind of bond's median. The formation energy is from the elements' crystals and molecules, whose runs had their own cutoff and k-meshes, with no correction. The electrons' responses are plain r²SCAN's. The spectrum is of independent electrons on a finer mesh, with the empty bands raised by HSE06's shift. Tauc's line is fitted where α is 100,000 to 400,000 per cm. The index is at 1550 nm, from that spectrum alone. The index leaves out the defects' absorption, below the Tauc gap or under 0.25 eV in r²SCAN. A nearly gapless cell's index can be a fifth from the others'.", "check_against_measurements": {"summary": "Against measurements on chalcogenide films and glasses, this method's mean error, and its root-mean-square error in a change, were: density 3% low and 4% (32 cases, and 1 with no value); Young's modulus 14% low and 20% (32 cases); index 7% high and 11% (18 cases); dielectric constant κ 4% high and 24% (8 cases, and 2 with no value); Tauc gap 22% low and 29% (27 cases). Over amorphous materials of all sorts, they were 1% high and 2% for 50 bond lengths, and 1% high and 13% for 53 coordination numbers. Between like materials the Tauc gap did no better than predicting no change. There were too few cases to judge dielectric constant κ. No formation energy or thermal conductivity was compared.", "properties": {"density": {"bar": "met", "least_change_taken_as_resolved": "10%"}, "Young's modulus": {"bar": "missed, with an error in a change of 20%, against a bar of 13% and 44% for predicting no change", "least_change_taken_as_resolved": "22%"}, "refractive index": {"bar": "missed, with an error in a change of 11%, against a bar of 3.5% and 22% for predicting no change", "least_change_taken_as_resolved": "13%"}, "mean bond length": {"bar": "missed, with an error in a change of 2.7% among films, against a bar of 2% and 22% for predicting no change", "least_change_taken_as_resolved": "4%"}, "mean coordination number": {"bar": "missed, with an error in a change of 13% (15% among films), against a bar of 10% and 69% for predicting no change", "least_change_taken_as_resolved": "17%"}}, "failed": {"Tauc gap, between like materials": "an error in a change of 29%, against a bar of 9% and 24% for predicting no change"}}, "remarks": ["Tauc's line is fitted to the cells' mean r²SCAN spectrum of independent electrons, raised by that much, where α is 100,000 to 400,000 cm⁻¹."], "density_g_per_cm3": {"mean": 4.529, "standard_error": 0.017, "cells": 6}, "youngs_modulus_gpa": {"mean": 22.251, "standard_error": 0.807, "cells": 6}, "refractive_index": {"mean": 2.886, "standard_error": 0.035, "cells": 4}, "static_dielectric_constant": {"mean": 14.056, "standard_error": 0.726, "cells": 4}, "tauc_gap_ev": {"mean": 1.278, "standard_error": 0.034, "cells": 4}, "mean_coordination": {"mean": 2.82, "standard_error": 0.007, "cells": 6}, "mean_bond_length_angstrom": {"mean": 2.43, "standard_error": 0.005, "cells": 6}, "formation_energy_ev_per_atom": {"mean": -0.168, "standard_error": 0.002, "cells": 6}, "reuss_lower_bound_on_youngs_modulus_gpa": 18.864, "neighbours": {"Ge": {"Ge": {"number": 0.389, "median_distance_angstrom": 2.545}, "Se": {"number": 3.163, "median_distance_angstrom": 2.423}}, "Se": {"Ge": {"number": 2.29, "median_distance_angstrom": 2.423}}}, "spectrum": {"note": "Near and below the gap it includes the defect states that so fast a quench leaves.", "photon_energy_ev": [0.3, 0.8, 1.3, 1.8, 2.3, 2.8, 3.3, 3.8, 4.3], "epsilon_2": [0.0, 0.0, 0.105, 1.797, 3.81, 5.556, 6.932, 8.453, 9.549]}, "notes_on_the_results": {"remarks": ["HSE06's highest filled and lowest empty levels at Γ, which may be a defect's, lie 1.37, 1.63, 1.35, 1.33 eV apart in the cells. It puts the six levels on each side of the gap 0.46 eV further apart, on average, than r²SCAN does.", "The cells' own indices are 2.850, 2.820, 2.980, 2.892, and those cells' mean density is 4.525 g/cm³."]}, "run_times": ["melt and quench on a learned NEP in LAMMPS, and an anneal on PET-MAD-S 1.6, 6 runs (100 atoms): 879 to 1,271 s each on 4 vCPUs (AMD EPYC).", "r²SCAN+rVV10 relaxation in VASP, 6 runs (100 atoms): 599 to 1,491 s each on 16 vCPUs (AMD EPYC, Intel Xeon).", "r²SCAN response to a field in VASP, 4 runs (100 atoms): 952 to 1,137 s each on 16 vCPUs (Intel Xeon).", "r²SCAN+rVV10 force constants in VASP, 4 runs (100 atoms): 426 to 960 s each on 16 vCPUs (AMD EPYC, Intel Xeon).", "r²SCAN+rVV10 elastic constants in VASP, 6 runs (100 atoms): 595 to 1,159 s each on 16 vCPUs (AMD EPYC, Intel Xeon).", "HSE06 levels in VASP, 4 runs (100 atoms): 144 to 221 s each on 16 vCPUs (AMD EPYC, Intel Xeon).", "r²SCAN optical spectrum in VASP, 4 runs (100 atoms): 330 to 411 s each on 16 vCPUs (Intel Xeon)."]}